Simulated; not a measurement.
{"formula": "TbMnO3", "space_group": "Pnma", "property": "magnetic ordering temperature, exchange couplings and magnons", "method": {"name": "r²SCAN+U (U = 1.7 eV on Mn) fit to collinear orders' energies, with a classical Monte Carlo", "program": "Our DFT code and UppASD 6.0.2", "known_error": "On oxides and fluorides with a U it was mostly too low, and came within a quarter of the measured ordering temperature for 7 of 9 in our first test but only 1 of 11 in a second, where it gave 0.1 to 2 times the measured one, and it was far too high for a ferromagnetic iodide."}, "notes": ["The couplings are from the energies of collinear orders, with the relaxed crystal held. 20 runs were made, in cells of up to 40 atoms. The k-meshes have 48 to 90 points.", "The Curie–Weiss temperature is much rougher than an ordering temperature, and can have the wrong sign where couplings compete.", "A coupling's neighbours are the number of such pairs that an atom of its first site has, on average.", "With the same couplings, quantum spins S would have mean-field and Curie–Weiss temperatures (S + 1)/S times as large as these classical ones.", "With a U the couplings and magnons may still be too strong. Classical spins order too low, which can hide that in the temperature.", "The remaining notes are on the crystal's structure and ground state.", "Tb is calculated as trivalent, with its 4f electrons held in the core, so their moment and levels are left out. Its PAW file is pslibrary's, regenerated with an added f projector that was set by agreement with VASP.", "Tb's filled 4f level can really lie above the anions' bands, and narrow the gap greatly.", "In our tests on oxides, the gap in r²SCAN with a U missed measured ones by 0.5 eV on average, and was about as often too wide as too narrow.", "r²SCAN+U can choose the wrong magnetic order, or give one to a crystal that really has none."], "caution": "Some of these results are doubtful; see the notes after them.", "structure": {"cell": {"a": 5.844, "b": 7.405, "c": 5.286}, "sites": [["Tb", "4c", 0.0831, 0.25, 0.4817], ["Mn", "4a", 0, 0, 0], ["O", "4c", 0.4632, 0.25, 0.6119], ["O", "8d", 0.1743, 0.5534, 0.7029]], "relaxed_in": "r²SCAN+U (U = 1.7 eV on Mn)", "starting_structure": "a measured one from the Crystallography Open Database"}, "values": {"curie_temperature_without_4f_moments_K": 105, "mean_field_temperature_without_4f_moments_K": 167, "curie_weiss_temperature_without_4f_moments_K": 167, "model_keeps_the_order": true, "magnon_bandwidth_meV": 45, "spin_wave_stiffness_meV_Å2": 38, "exchange_stiffness_pJ_per_m": 1.1, "mean_spins_with_what_they_induce_μB": {"Mn": 4.0}, "chief_couplings": [{"pair": "Mn–Mn", "distance_Å": 3.7, "neighbours": 2, "J_meV": 2.4}, {"pair": "Mn–Mn", "distance_Å": 3.94, "neighbours": 4, "J_meV": 10.0}, {"pair": "Mn–Mn", "distance_Å": 5.41, "neighbours": 4, "J_meV": -0.48}]}, "measured": ["The measured magnetic order of its Mn atoms is antiferromagnetic, with Mn in a cycloid and Tb ordered too, at 2 K, by neutron diffraction, on a powder (Prokhnenko et al., arXiv:0909.5082, 2009).", "The measured magnetic order of its Tb atoms is antiferromagnetic, at low temperature (quoted by Kumar et al., arXiv:1004.1616, 2010). The calculation holds the 4f electrons of Tb in the core, and so leaves out their moments.", "The measured Néel temperature of its Mn atoms is 42 K, by magnetisation, on a single crystal (Prokhnenko et al., arXiv:0909.5082, 2009).", "A real order can be non-collinear, or repeat over a longer distance than any of the few arrangements that are calculated."], "ground_state": {"method": "r²SCAN+U", "program": "our DFT code", "energy_above_hull_meV_per_atom": 0, "magnetic_order_without_4f_moments": "ferromagnetic"}, "notes_on_the_results": {"notes": ["They are fitted to E = −Σ J e·e over pairs of unit vectors, so a positive J favours parallel spins. There are 7 couplings, out to 6.5 Å, which take in those of longer bonds. Of the couplings, 4 are too small to tell from none, and taken as none. The fit misses the energies by 1.3 meV per spin, where those energies span 47 meV per spin. So large a misfit could hide weak couplings that matter, so the results are rough. The 4f spins of Tb are left out, since those electrons are held in the core. So these results are for the other spins alone. In the real crystal the 4f spins couple to those, which can change the order, its temperature and its magnons, most where the other spins' own couplings are weak.", "All of one atom's couplings add up to: Mn +43.1 meV.", "In the model this order is stable against every small turn, so no spiral, canting or other order lies lower.", "The magnons are from linear spin-wave theory without anisotropy. Their stiffness is the geometric mean of three principal values that run from 10 to 82 meV Å².", "The remaining notes are on the crystal's structure and ground state.", "The gap depends on the magnetic order: on the k-points of the final runs in r²SCAN+U, an order with opposed spins at +4.1 meV per Mn has a gap about 0.9 eV wider than the given order's."]}, "run_times": {"this_property": ["Our DFT code, r²SCAN+U single point, 19 runs (spin-polarised): from 12 s (20 atoms, 90 k-points) to 49 s (40 atoms, 48 k-points) on 16 vCPUs (AMD EPYC), summing to 10 min.", "Our DFT code, r²SCAN+U single point (20 atoms, 90 k-points, spin-polarised): 28 s on 4 vCPUs (AMD EPYC).", "UppASD, classical Heisenberg Monte Carlo temperature scan with the model's ground state and spin waves (4 spins and 20 couplings per cell, supercells of some thousands of spins): 18 s on 16 vCPUs (AMD EPYC).", "Together these used 2.8 vCPU-hours."]}}